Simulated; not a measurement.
{"formula": "HfZrAu2Ga2", "space_group": "P-6m2", "property": "plasma frequency and Fermi velocity", "method": {"name": "r²SCAN", "program": "The DFT code and BoltzTraP2 26.3.1", "known_error": "In our tests on 28 metals, its plasma frequencies missed the measured ones by 13% in the median and were mostly too high, most of all in the magnets Fe and FeSn, at 1.7 and 2.6 times the measured."}, "notes": ["BoltzTraP2 interpolated the bands from 162 irreducible k-points. The sums over the Fermi surface are at 300 K, without spin–orbit coupling. The plasma frequency is Drude's, unscreened. All electrons are taken to have one mean free path λ, which isn't calculated. Correlations that make electrons heavier are left out."], "structure": {"cell": {"a": 4.322, "c": 6.802}, "sites": [["Hf", "1a", 0, 0, 0], ["Zr", "1b", 0, 0, 0.5], ["Au", "2h", "1/3", "2/3", 0.2085], ["Ga", "2i", "2/3", "1/3", 0.2898]], "relaxed_in": "r²SCAN", "starting_structure": "a calculated one, made by putting other elements into a structure from the Materials Project or the Crystallography Open Database and relaxing it with the learned potential PET-OMat"}, "values": {"plasma_frequency_eV": 2.26, "rms_fermi_velocity_1e5_m_per_s": 3.25, "resistivity_times_mean_free_path_1e-16_ohm_m2": 41.2, "lowest_plasma_frequency_eV": 1.9, "highest_plasma_frequency_eV": 2.42, "resistivity_times_mean_free_path_along_best_axis_1e-16_ohm_m2": 38.6, "resistivity_times_mean_free_path_along_worst_axis_1e-16_ohm_m2": 42.7}, "ground_state": {"method": "r²SCAN", "program": "dft", "energy_above_hull_meV_per_atom": 0, "magnetic_order": "none"}, "notes_on_the_results": {"notes": ["The plasma frequency is 2.42 eV in the ab plane and 1.90 along c, with a root mean square of 2.26. On their own k-mesh, these sums have 0.34 states per eV and atom at the Fermi level.", "The resistivity times λ is 42.7 × 10⁻¹⁶ Ω m² in the ab plane and 38.6 along c, with a harmonic mean of 41.2."]}, "run_times": {"this_property": ["r²SCAN single point with band energies, 3 runs (6 atoms, 486 k-points): from 18 s (bands at 64 k-points) to 38 s (bands at 320 k-points) on 4 vCPUs (AMD EPYC), summing to 81 s.", "BoltzTraP2, band interpolation and Boltzmann transport, 2 runs (6 atoms, 3 bands): 4 s (64 irreducible k-points) and 4 s (162 irreducible k-points) on 4 vCPUs (Intel Xeon).", "Together these used 5.9 vCPU-minutes."]}}